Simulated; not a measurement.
{"material": "amorphous Si₂₈Se₇₂", "family": "selector and phase-change alloys", "design": {"base": "Se", "second": "Si", "second_percent": 28, "third": null, "third_percent": 0, "fourth": null, "fourth_percent": 0}, "nominal_atomic_percent": {"Se": 72.0, "Si": 28.0}, "method": "One cell of this glass, which learned potentials quenched from the melt and DFT then relaxed. One cell's values scatter about the glass's. The melts were cooled under a load, which was chosen to bring six trial glasses near their measured densities. So fast a quench leaves more disorder than a real glass has, and the composition may really crystallise or unmix. VASP then calculated the cells in r²SCAN+rVV10 at one k-point, without spin. A cell counts as relaxed if no force is over 0.15 eV/Å. A learned potential proposes how the ions follow a strain or a field, and directions in which it slides are pinned. That can leave one cell's modulus a fifth too high. The moduli are Voigt's averages, an upper bound. Neighbours are counted within 0.4 Å of the sum of their covalent radii but not across four-membered rings, and their means are over the atoms. The mean bond length averages each kind of bond's median. The formation energy is from the elements' crystals and molecules, whose runs had their own cutoff and k-meshes, with no correction. The electrons' responses are plain r²SCAN's. The spectrum is of independent electrons on a finer mesh, with the empty bands raised by HSE06's shift. Tauc's line is fitted where α is 100,000 to 400,000 per cm. The index is at 1550 nm, from that spectrum alone. The index leaves out the defects' absorption, below the Tauc gap or under 0.25 eV in r²SCAN. A nearly gapless cell's index can be a fifth from the others'.", "check_against_measurements": {"summary": "Against measurements on chalcogenide films and glasses, this method's mean error, and its root-mean-square error in a change, were: density 3% low and 4% (32 cases, and 1 with no value); Young's modulus 14% low and 20% (32 cases); index 7% high and 11% (18 cases); dielectric constant κ 4% high and 24% (8 cases, and 2 with no value); Tauc gap 22% low and 29% (27 cases). Over amorphous materials of all sorts, they were 1% high and 2% for 50 bond lengths, and 1% high and 13% for 53 coordination numbers. Between like materials the Tauc gap did no better than predicting no change. There were too few cases to judge dielectric constant κ. No formation energy or thermal conductivity was compared.", "properties": {"density": {"bar": "met", "least_change_taken_as_resolved": "10%"}, "Young's modulus": {"bar": "missed, with an error in a change of 20%, against a bar of 13% and 44% for predicting no change", "least_change_taken_as_resolved": "22%"}, "refractive index": {"bar": "missed, with an error in a change of 11%, against a bar of 3.5% and 22% for predicting no change", "least_change_taken_as_resolved": "13%"}, "mean bond length": {"bar": "missed, with an error in a change of 2.7% among films, against a bar of 2% and 22% for predicting no change", "least_change_taken_as_resolved": "4%"}, "mean coordination number": {"bar": "missed, with an error in a change of 13% (15% among films), against a bar of 10% and 69% for predicting no change", "least_change_taken_as_resolved": "17%"}}, "failed": {"Tauc gap, between like materials": "an error in a change of 29%, against a bar of 9% and 24% for predicting no change"}}, "atoms_in_the_cell": {"Se": 72, "Si": 28}, "density_g_per_cm3": 3.427, "youngs_modulus_gpa": 11.781, "mean_coordination": 2.56, "mean_bond_length_angstrom": 2.302, "formation_energy_ev_per_atom": -0.331, "static_dielectric_constant": 5.797, "refractive_index": 2.135, "tauc_gap_ev": 2.325, "bulk_modulus_gpa": 8.91, "shear_modulus_gpa": 4.603, "electronic_dielectric_constant": 4.659, "hse06_gap_between_levels_at_gamma_ev": 2.278, "failures": [], "structure_from_the_learned_potential": {"cubic_cell_side_angstrom": 14.631, "positions_angstrom": {"Se": [[4.814, 12.995, 12.239], [2.076, 12.08, 6.624], [7.132, 2.736, 7.19], [14.515, 13.971, 12.62], [3.095, 1.405, 12.133], [1.316, 6.271, 10.64], [1.935, 14.524, 0.864], [14.508, 2.976, 4.227], [1.563, 4.642, 12.358], [12.295, 13.979, 9.542], [10.606, 1.475, 11.997], [3.907, 1.28, 0.894], [3.877, 3.965, 9.469], [10.594, 10.929, 2.112], [11.864, 9.951, 9.558], [11.607, 0.97, 5.451], [0.604, 4.56, 7.45], [0.08, 8.727, 7.622], [13.768, 2.753, 10.26], [7.147, 7.353, 4.35], [12.976, 10.361, 13.182], [3.789, 10.669, 9.598], [0.345, 11.474, 10.242], [2.315, 4.684, 1.42], [8.876, 7.897, 2.789], [4.175, 4.495, 4.914], [14.538, 13.538, 3.816], [0.353, 7.971, 1.115], [14.598, 6.517, 4.344], [9.854, 12.18, 12.586], [4.868, 0.39, 8.987], [11.716, 8.687, 5.81], [6.748, 11.032, 2.429], [9.183, 14.43, 2.435], [11.213, 5.222, 11.074], [7.552, 4.361, 10.044], [12.017, 3.969, 14.312], [8.631, 10.759, 5.36], [4.926, 0.443, 2.799], [14.266, 8.576, 12.195], [3.478, 7.401, 7.857], [0.244, 9.893, 4.025], [8.034, 12.29, 14.145], [6.978, 1.224, 12.168], [10.379, 2.314, 8.555], [3.099, 11.796, 2.948], [5.575, 13.067, 5.535], [10.92, 3.782, 3.083], [9.002, 1.506, 0.759], [3.921, 7.502, 2.686], [7.924, 5.31, 5.161], [5.11, 7.263, 10.943], [0.549, 0.735, 7.262], [1.492, 0.235, 9.35], [7.059, 1.966, 4.892], [6.054, 4.295, 1.979], [3.105, 0.755, 4.303], [4.809, 9.71, 5.341], [11.742, 4.789, 6.179], [5.13, 4.442, 13.035], [1.856, 11.063, 13.796], [9.536, 6.791, 8.309], [3.189, 7.727, 13.739], [9.665, 10.588, 9.008], [13.083, 12.066, 6.709], [11.359, 13.227, 14.119], [8.533, 7.882, 11.485], [7.133, 0.756, 8.371], [6.767, 9.336, 8.171], [8.572, 4.218, 13.621], [5.749, 11.624, 10.587], [12.654, 0.992, 1.783]], "Si": [[13.947, 4.734, 5.591], [2.035, 13.814, 3.046], [3.482, 3.595, 11.678], [0.219, 11.784, 5.289], [8.728, 10.139, 3.152], [14.103, 2.64, 7.989], [1.232, 8.858, 13.824], [11.855, 1.532, 10.096], [11.964, 2.646, 6.969], [12.756, 9.904, 7.459], [13.967, 8.382, 5.485], [5.015, 0.462, 11.286], [6.493, 11.152, 4.723], [11.058, 2.526, 1.198], [0.088, 11.693, 12.506], [4.094, 5.236, 2.751], [9.167, 5.956, 10.395], [3.745, 11.722, 5.132], [10.572, 3.68, 12.605], [9.711, 12.726, 1.011], [2.387, 6.954, 1.098], [3.455, 6.199, 9.785], [6.301, 3.997, 4.22], [14.421, 13.676, 10.351], [7.008, 3.52, 12.101], [12.419, 2.196, 3.714], [4.834, 8.688, 9.207], [8.598, 8.598, 9.32]]}}, "structure_relaxed_by_dft": {"cubic_cell_side_angstrom": 14.637, "positions_angstrom": {"Se": [[4.807, 13.03, 12.211], [2.113, 12.138, 6.634], [7.188, 2.685, 7.22], [14.479, 13.991, 12.67], [3.07, 1.444, 12.123], [1.394, 6.34, 10.616], [1.98, 14.508, 0.844], [14.548, 3.0, 4.352], [1.541, 4.654, 12.286], [12.242, 13.908, 9.623], [10.581, 1.464, 12.01], [3.966, 1.239, 0.859], [3.93, 3.987, 9.457], [10.594, 10.836, 2.064], [11.92, 10.076, 9.616], [11.599, 0.999, 5.41], [0.538, 4.625, 7.554], [0.171, 8.786, 7.667], [13.736, 2.711, 10.287], [7.102, 7.331, 4.429], [12.824, 10.393, 13.215], [3.845, 10.732, 9.561], [0.342, 11.434, 10.354], [2.373, 4.645, 1.368], [8.803, 7.856, 2.836], [4.154, 4.51, 4.889], [14.58, 13.549, 3.795], [0.334, 7.89, 1.189], [14.611, 6.54, 4.419], [9.381, 12.111, 12.401], [4.821, 0.385, 8.97], [11.781, 8.752, 5.91], [6.773, 11.041, 2.477], [9.376, 14.33, 2.317], [11.218, 5.207, 11.029], [7.564, 4.411, 10.021], [12.006, 4.025, 14.272], [8.661, 10.701, 5.394], [4.991, 0.414, 2.76], [14.14, 8.583, 12.276], [3.536, 7.438, 7.839], [0.279, 9.924, 4.049], [7.83, 12.152, 14.254], [6.959, 1.251, 12.098], [10.366, 2.214, 8.542], [3.147, 11.794, 2.955], [5.609, 13.076, 5.574], [10.991, 3.831, 3.052], [9.114, 1.467, 0.741], [3.982, 7.487, 2.593], [7.894, 5.29, 5.249], [5.175, 7.309, 10.924], [0.536, 0.764, 7.286], [1.435, 0.178, 9.365], [7.036, 1.929, 4.927], [6.126, 4.275, 2.01], [3.188, 0.739, 4.283], [4.826, 9.72, 5.358], [11.702, 4.784, 6.185], [5.129, 4.473, 13.02], [1.698, 11.069, 13.964], [9.581, 6.828, 8.288], [3.071, 7.735, 13.672], [9.723, 10.629, 8.966], [13.173, 12.131, 6.772], [11.113, 13.038, 13.779], [8.59, 7.93, 11.466], [7.104, 0.687, 8.37], [6.82, 9.43, 8.197], [8.561, 4.213, 13.598], [5.806, 11.704, 10.566], [12.783, 1.066, 1.774]], "Si": [[13.929, 4.772, 5.667], [2.083, 13.817, 3.032], [3.485, 3.63, 11.656], [0.264, 11.829, 5.302], [8.746, 10.113, 3.175], [14.083, 2.658, 8.015], [1.106, 8.851, 13.893], [11.835, 1.474, 10.112], [11.951, 2.634, 6.972], [12.848, 9.976, 7.535], [14.03, 8.433, 5.541], [4.977, 0.492, 11.259], [6.526, 11.158, 4.771], [11.146, 2.545, 1.175], [14.62, 11.698, 12.605], [4.139, 5.218, 2.711], [9.19, 5.994, 10.372], [3.774, 11.741, 5.143], [10.557, 3.681, 12.579], [9.677, 12.585, 0.875], [2.395, 6.922, 1.058], [3.525, 6.231, 9.772], [6.294, 3.973, 4.259], [14.382, 13.636, 10.405], [6.995, 3.546, 12.067], [12.48, 2.242, 3.71], [4.879, 8.741, 9.189], [8.656, 8.641, 9.3]]}}, "run_times": ["melt and quench on a learned NEP in LAMMPS, and an anneal on PET-MAD-S 1.6, 6 runs (100 atoms): 852 to 1,388 s each on 4 vCPUs (AMD EPYC).", "r²SCAN+rVV10 relaxation in VASP, 6 runs (100 atoms): 338 to 1,317 s each on 16 vCPUs (AMD EPYC, Intel Xeon).", "r²SCAN response to a field in VASP, 4 runs (100 atoms): 1,826 to 3,487 s each on 16 vCPUs (AMD EPYC).", "r²SCAN+rVV10 force constants in VASP, 4 runs (100 atoms): 568 to 678 s each on 16 vCPUs (AMD EPYC).", "r²SCAN+rVV10 elastic constants in VASP, 6 runs (100 atoms): 761 to 1,669 s each on 16 vCPUs (AMD EPYC).", "HSE06 levels in VASP, 4 runs (100 atoms): 177 to 653 s each on 16 vCPUs (AMD EPYC).", "r²SCAN optical spectrum in VASP, 4 runs (100 atoms): 422 to 841 s each on 16 vCPUs (AMD EPYC, Intel Xeon)."]}